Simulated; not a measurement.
{"step": "SiClI* → SiI* + Cl*", "face": "hexagonal MoSi₂(10-11)", "about": "Part of a network of reactions for the thermal atomic layer deposition of MoSi2 on itself. The slab was cut from the crystal at rev-vdW-DF2's lattice (a = 4.612, c = 6.600 Å), and is 6.8 Å thick, with its lowest 45% of atoms held and Si outermost. In rev-vdW-DF2 it had the lowest surface energy, by only 0.7%, of 24 endings of 6 low-index faces that aren't polar, each in its smallest cell, at chemical potentials midway between those of the film's equilibria with its two neighbouring solids. In rev-vdW-DF2's tests of this slab with Cl, CO and an adatom, a finer k-mesh than the energies' moved an energy of adsorption by up to 0.02 eV (1.5%), a wider cell (where the site was the same) by 0.02 eV (1.3%), and more held layers by 0.03 eV (2.0%), where the percentages are of those energies' mean size. The solid MoSi2 of a cycle's reactions is the usual form, against which this one's static energy is +0.028 eV an atom in rev-vdW-DF2. The film is taken to be this form of the crystal, though it may grow in another, or be amorphous.", "method": "Plane-wave PAW DFT in our DFT code. rev-vdW-DF2 made the structures and vibrations, from starts that learned potentials proposed, and r²SCAN+rVV10, optB88-vdW and RPBE are single points on those structures. optB88-vdW is close kin to rev-vdW-DF2, so their agreement shows little, and RPBE has no dispersion, so it binds large fragments too weakly. A star marks what is adsorbed. Each fragment is alone in its cell on a clean face, where a film that grows is crowded and rough. Energies are electronic, with no zero-point energy unless they say so. The slab is Mo18Si42, with its lowest 27 atoms held, in a cell of 1.07 nm² by 22.5 Å, with a dipole correction. Its k-mesh is 2×2 shifted for structures and 3×3 for energies, which are extrapolated from a Gaussian smearing of 0.2 eV. Each energy had a search for lower electronic states. rev-vdW-DF2's also tested for a magnet, and the other methods have spin only where it found one. Wavenumbers are with the slab held still, so by the reduced mass the stretch of a bond to one of its atoms is too low, by up to about half where that atom is much the lighter. Reactants and products are each at their lowest found, and apart, from runs that aren't among those timed here. Atoms count as bonded within 1.22 times the sum of their covalent radii plus 0.1 Å, and hollows of different stacking aren't told apart.", "search": "The learned potential PET-MAD began 18 scans and 40 guesses with the bonds half made, and refined the lowest, which it also tried at 24 other places. Another learned potential climbed from 32 copies of the lowest tops. DFT tried 3 of the lowest paths, and a lower one may exist. Moves between sites and conformers are taken to be faster than the step. One calculator jumped between all these structures, which is the likely cause of any warning on its trajectory's energy.", "known_errors": ["Against 15 barriers of small molecules on Ru, Rh, Ir and NiAl, derived from measurements (three are those of functionals that match molecular beams, one of them RPBE), the mean absolute error was 0.41 eV (46% of the mean size) in rev-vdW-DF2, 0.50 (55%) in r²SCAN+rVV10, 0.35 (39%) in optB88-vdW and 0.16 (18%) in RPBE. On average rev-vdW-DF2 put the 7 from the gas 0.56 eV (77%) too low, the 5 splittings on the surface 0.29 eV (31%) too low and the 3 recombinations 0.28 eV (22%) too high. In rev-vdW-DF2, 29 differences between them of over 0.2 eV (0.87 on average) were 58% off, and 86% had the right sign. So rev-vdW-DF2 missed our pass mark (0.2 eV and 25%, with differences under 50% off and 85% right in sign). RPBE met it. Trends between faces are barely tested. No measured case had a halogen, a precursor or a large ligand, or was on Mo or a silicide.", "A random 162 steps were searched again on PET-MAD alone, about three times as hard and from another seed. In rev-vdW-DF2 its top was over 0.1 eV lower (about 14% of a typical barrier) in 24, and that much higher in 11. Only 10 of the lower ones were converged saddles that lead to the products, and those were at most 0.5 eV lower.", "As a test of the program alone, VASP made r²SCAN+rVV10 single points on the same structures for 1099 steps of smaller fragments without spin. Its barriers differed from our DFT code's by a mean 0.004 eV (0.6% of their mean size), and by at most 0.03."], "outcome": "The top is a saddle that was converged on DFT's forces, with a negative curvature along its mode. DFT relaxations from its two sides gave the structures before and after it. Those could stop at 0.05 eV/Å, so either may be a shelf and no true minimum.", "top_above_the_reactants_eV": {"rev-vdW-DF2": 0.27, "r²SCAN+rVV10": 0.36, "optB88-vdW": 0.38, "RPBE": 0.24, "range": "0.14 eV, 45% of their mean size (0.11 eV without RPBE)"}, "reaction_energy_eV": {"rev-vdW-DF2": -0.42, "r²SCAN+rVV10": -0.52, "optB88-vdW": -0.34, "RPBE": -0.43, "range": "0.18 eV, 42% of their mean size (0.18 eV without RPBE)", "signs": "agree"}, "rates": {"about": "By transition-state theory, at kT/h over the highest in free energy of the top and the two sides, with no tunnelling, diffusion or count of equivalent paths. Where two fragments meet, a constant is per site, and is to be multiplied by both coverages. The adsorbate's atoms vibrate harmonically on a rigid slab, with imaginary modes and those under 50 cm⁻¹ raised to that, which understates the entropy of what is loosely bound.", "°C": [200, 300, 400], "forward": {"rev-vdW-DF2_zero_point_change_to_the_top_eV": -0.01, "rev-vdW-DF2_prefactor_over_the_top_at_300_°C_per_s": "1.4e+12", "log10_rate_constant_per_s": {"rev-vdW-DF2": [9.4, 9.9, 10.3], "r²SCAN+rVV10": [8.5, 9.1, 9.6], "optB88-vdW": [8.3, 8.9, 9.4], "RPBE": [9.7, 10.1, 10.4], "range": [1.4, 1.2, 1.0], "range_without_RPBE": [1.1, 1.0, 0.9]}}, "backward": {"rev-vdW-DF2_zero_point_change_to_the_top_eV": -0.01, "rev-vdW-DF2_prefactor_over_the_top_at_300_°C_per_s": "3.0e+12", "log10_rate_constant_per_s": {"rev-vdW-DF2": [5.2, 6.5, 7.4], "r²SCAN+rVV10": [3.2, 4.8, 6.0], "optB88-vdW": [4.9, 6.3, 7.2], "RPBE": [5.4, 6.7, 7.5], "range": [2.2, 1.9, 1.5], "range_without_RPBE": [2.0, 1.7, 1.4]}}}, "in_rev-vdW-DF2": {"apart": {"SiClI*": "Si to 1 Mo and 1 Si; I to 1 Si", "Cl*": "Cl to 1 Mo and 1 Si", "SiI*": "Si to 2 Mo and 3 Si"}, "along_the_path": {"before": {"eV_against_the_top_on_the_structures_mesh": -0.1, "parting_Cl1–Si2_Å": 2.13, "bonded": "Si to 2 Mo and 3 Si; I to 1 Si"}, "top": {"eV_against_the_top_on_the_structures_mesh": 0.0, "parting_Cl1–Si2_Å": 2.37, "bonded": "Cl to 1 Si; Si to 2 Mo and 3 Si"}, "after": {"eV_against_the_top_on_the_structures_mesh": -0.34, "parting_Cl1–Si2_Å": 3.58, "bonded": "Cl to 1 Si; Si to 2 Mo and 3 Si"}}, "at_the_top": {"bonds_to_the_slab_Å": {"Cl1–Si(s)": [2.43], "Si2–Mo(s)": [2.54, 2.54], "Si2–Si(s)": [2.63, 2.82, 2.91]}, "own_bonds_Å": {"Cl1–Si2": 2.37, "Si2–I3": 2.55}, "bader_charge_e": -0.44, "bader_charges_e": {"Cl1": -0.65, "Si2": 0.58, "I3": -0.36}, "work_function_eV": {"clean": 5.07, "with_it": 5.05}, "d_band_centre_of_the_bonded_atoms_when_clean_eV": -0.19, "largest_move_of_a_slab_atom_Å": 0.2, "wavenumbers_cm-1": "31i 34 79 101 112 158 223 271 362", "structure_Å": "Cl1 0.00 0.00 1.84; Si2 -1.71 -1.05 0.57; I3 -2.49 -2.45 2.56; Si(s) 0.31 0.21 -0.57; Mo(s) -0.76 -2.09 -1.55; Mo(s) -2.19 0.73 -1.18; Si(s) -2.90 -3.42 -0.62; Si(s) -4.43 -0.63 -0.01"}}, "notes_on_the_results": {"doubts": ["SiClI* moves an atom of the slab by 0.87 Å, so it doesn't simply lie on the face as that was cut."]}, "run_times": ["a search for a fragment's poses with the learned potential PET-MAD (63 atoms): 337 s on 16 vCPUs (AMD EPYC).", "a search for a step's saddles with the learned potential PET-MAD (63 atoms): 451 s on 16 vCPUs (AMD EPYC).", "rev-vdW-DF2 search for a saddle and its ends in our DFT code, with the learned potential PET-MAD choosing the steps, 2 runs (63 atoms): 327 to 1,171 s each on 16 vCPUs (Intel Xeon).", "rev-vdW-DF2 relaxation of a slab in our DFT code (60 atoms): 35 s on 16 vCPUs (Intel Xeon).", "rev-vdW-DF2 single point on a slab in our DFT code, with a search for lower electronic states, 3 runs (60 to 63 atoms): 17 to 290 s each on 16 vCPUs (AMD EPYC, Intel Xeon).", "r²SCAN+rVV10 single point on a slab in our DFT code, with a search for lower electronic states, 2 runs (60 to 63 atoms): 61 to 180 s each on 16 vCPUs (AMD EPYC, Intel Xeon).", "optB88-vdW single point on a slab in our DFT code, with a search for lower electronic states, 2 runs (60 to 63 atoms): 67 to 101 s each on 16 vCPUs (Intel Xeon).", "RPBE single point on a slab in our DFT code, with a search for lower electronic states, 2 runs (60 to 63 atoms): 19 to 34 s each on 16 vCPUs (AMD EPYC, Intel Xeon).", "searches for saddles and their ends with a learned potential, and not DFT (63 atoms): 13 s on one shared H100.", "rev-vdW-DF2 force constants of an adsorbate by finite differences in our DFT code (63 atoms): 665 s on 16 vCPUs (Intel Xeon)."]}